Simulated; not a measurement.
{"formula": "CsRbC2", "space_group": "Pnma", "property": "electric field gradients and quadrupole couplings", "method": {"name": "r²SCAN", "program": "dft", "known_error": "In our tests on 74 crystals, 83 quadrupole couplings of various elements lay typically 10% from the measured ones, and within 25% four times in five, though small ones can be far off."}, "notes": ["The gradients are for atoms at rest. Vzz is the tensor's principal value of largest size. A coupling is the size of eQVzz/h, for the isotope's tabulated quadrupole moment Q (Stone, IAEA, INDC(NDS)-0833, 2021).", "The remaining notes are on the crystal's structure and ground state.", "The gap in r²SCAN is typically 20 to 30% too narrow, by our tests."], "structure": {"cell": {"a": 8.257, "b": 5.997, "c": 9.51}, "sites": [["Cs", "4c", 0.0292, 0.25, 0.1761], ["Rb", "4c", 0.1387, 0.25, 0.5885], ["C", "8d", 0.2371, 0.6449, 0.3941]], "relaxed_in": "r²SCAN", "starting_structure": "a calculated one from the Materials Project"}, "values": {"sites": {"Cs": {"Vzz_1e21_V_per_m2": -2.85, "asymmetry": 0.76, "isotope": "133Cs", "quadrupole_coupling_size_MHz": 0.236, "highest_NQR_line_MHz": 0.047}, "Rb": {"Vzz_1e21_V_per_m2": -3.95, "asymmetry": 0.75, "Vzz_axis": "at 52° to its shortest bond (to C)", "isotope": "87Rb", "quadrupole_coupling_size_MHz": 12.7, "highest_NQR_line_MHz": 6.94}, "C": {"Vzz_1e21_V_per_m2": -6.58, "asymmetry": 0.01}}}, "ground_state": {"method": "r²SCAN", "program": "dft", "energy_above_hull_meV_per_atom": 222, "magnetic_order": "none"}, "run_times": {"this_property": ["r²SCAN single point with electric field gradients (16 atoms, 90 k-points): 10 s on 4 vCPUs (AMD EPYC)."]}}